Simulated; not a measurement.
{"formula": "BaAcFeO4", "space_group": "I4mm", "property": "effective masses", "method": {"name": "r²SCAN+U without spin–orbit coupling or phonons, as the bare bands' conductivity masses, averaged over each edge's carriers at 300 K", "program": "The DFT code and BoltzTraP2 26.3.1", "known_error": "We have no test on magnets or on bands as narrow as its electrons', whose masses depend strongly on the functional and the U, and whose real carriers often hop as small polarons."}, "notes": ["A carrier's mass is the harmonic mean over directions.", "The distance to the next band is the least at one k-point, among the states within 0.1 eV of the edge.", "The masses are averaged over magnetic domains.", "Spin–orbit coupling on its heavy atoms can change the masses markedly.", "The moments are held in their order, which a real crystal may have lost at 300 K. Another order, even of nearly the same energy, can halve or double a heavy mass.", "These masses can depend strongly on the U, and with the same U two codes differed by a quarter in one of our tests. Real carriers in such a crystal may hop as small polarons, which are left out.", "The remaining notes are on the crystal's structure and ground state.", "In our tests on oxides, the gap in r²SCAN with a U missed measured ones by 0.5 eV on average, and was about as often too wide as too narrow.", "r²SCAN+U can choose the wrong magnetic order, or give one to a crystal that really has none."], "values": {"electron_mass_mₑ": 10, "electron_masses_by_direction_mₑ": {"in the ab plane": 18, "along c": 5.5}, "electron_density_of_states_mass_mₑ": 11, "effective_density_of_conduction_states_at_300_K_per_cm3": 9.2e+20, "distance_to_the_next_conduction_band_of_its_spin_eV": 0.0, "hole_mass_mₑ": 1.2, "hole_masses_by_direction_mₑ": {"in the ab plane": 0.8, "along c": 22}, "hole_density_of_states_mass_mₑ": 4.4, "effective_density_of_valence_states_at_300_K_per_cm3": 2.3e+20, "distance_to_the_next_valence_band_of_its_spin_eV": 0.0}, "structure": {"cell": {"a": 3.983, "c": 13.205}, "sites": [["Ba", "2a", 0, 0, 0], ["Fe", "2a", 0, 0, 0.3626], ["Ac", "2a", 0, 0, 0.7178], ["O", "2a", 0, 0, 0.196], ["O", "2a", 0, 0, 0.5208], ["O", "4b", 0, 0.5, 0.3486]], "relaxed_in": "r²SCAN+U (U = 2.5 eV on Fe)", "starting_structure": "a calculated one from the Alexandria database"}, "ground_state": {"method": "r²SCAN+U", "program": "dft", "energy_above_hull_meV_per_atom": 0, "magnetic_order": "antiferromagnetic"}, "notes_on_the_results": {"notes": ["The magnetic cell is twice as large as the crystal's primitive cell. That folds the bands, so the next band can be the same one, brought from another wavevector."]}, "run_times": {"this_property": ["r²SCAN+U single point with band energies, 7 runs (14 atoms, 200 k-points, spin-polarised): from 17 s (bands at 1 k-point) to 1.8 min (bands at 281 k-points) on 16 vCPUs, summing to 6.2 min.", "BoltzTraP2, band interpolation and Boltzmann transport (14 atoms, 14 bands, 583 irreducible k-points): 22 s on 4 vCPUs (AMD EPYC).", "Together these used 1.7 vCPU-hours."]}}